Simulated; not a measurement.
{"formula": "CeNi(BO3)2", "space_group": "R-3", "property": "band gap", "method": {"name": "HSE06, without phonons or spin–orbit coupling", "program": "dft", "known_error": "In our tests on 44 magnetic insulators of 3d metals, HSE06 missed the measured gap, mostly an edge of absorption, by 0.7 eV on average, and was usually too wide."}, "notes": ["Whether the gap is direct is judged in the zone of the magnetic cell, which is twice as large as the crystal's primitive cell and folds its bands.", "Excitations within a partly filled d shell can absorb light far below this gap.", "The remaining notes are on the crystal's structure and ground state.", "r²SCAN+U can choose the wrong magnetic order, or give one to a crystal that really has none."], "structure": {"cell": {"a": 4.828, "c": 15.783}, "sites": [["Ce", "3a", 0, 0, 0], ["Ni", "3b", 0, 0, 0.5], ["B", "6c", 0, 0, 0.2421], ["O", "18f", 0.0213, 0.2949, 0.2451]], "relaxed_in": "r²SCAN+U (U = 1 eV on Ce and 2.4 eV on Ni)", "starting_structure": "a calculated one from the Alexandria database"}, "values": {"band_gap_eV": 2.96, "gap_type": "indirect, but nearly direct", "least_direct_gap_eV": 2.99, "sizes_of_the_largest_moments_within_atomic_spheres_μB": {"Ni": 1.74}}, "ground_state": {"method": "r²SCAN+U", "program": "dft", "energy_above_hull_meV_per_atom": 28, "band_gap_eV": 1.66, "magnetic_order": "antiferromagnetic"}, "run_times": {"this_property": ["HSE06 single point with band energies (20 atoms, 45 k-points, bands at 9 k-points, spin-polarised): 5.0 min on 16 vCPUs (AMD EPYC)."]}}